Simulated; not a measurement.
{"molecule": "CoEt(CO)3", "what": "The cross section and rate for the ionisation of tricarbonyl(ethyl)cobalt by electrons, with its polarisability, in the gas", "formula": "C5H5CoO3", "ligands": {"Et": "ethyl", "CO": "carbonyl"}, "about": "Each species is calculated as one molecule in vacuum, in its lowest form found. Molecules are chosen to fill series, and some have never been made.", "note": "CoEt(CO)3 has 1 further Co–H contact at a bonding distance (1.76 Å).", "series": ["The ions of Co(CO)3X, in the gas"], "method": {"structure": "The lowest form found of the neutral, a singlet, from starts that the learned potential OrbMol-v2 proposed. It was relaxed in ωB97X-D3(BJ), in PySCF.", "cross_section": "The binary-encounter-Bethe (BEB) model of Kim and Rudd (Phys. Rev. A 50, 3954), a formula with no fitted constant, on the binding and kinetic energies of Hartree–Fock orbitals from PySCF 2.15.1. Those are in def2-TZVP. The level with the largest share (93%) of the orbital that ωB97X-D3(BJ)'s ion lacks is moved to ωB97M-V's vertical ionisation energy, as is any that lies above that, and the others keep Hartree–Fock's energies, which are often too deep. The rates depend strongly on those levels, so they're rougher than the peak. It's the total over all the ions that a collision gives, but leaves out excitation followed by autoionisation. Orbitals of like energies are listed together. Atoms beyond Ne have that basis uncontracted, and SBKJC core potentials, after Huo and Kim (Chem. Phys. Lett. 319, 576). Ionisation from those cores is left out.", "on_G₀W₀'s_levels": "The same sum, on ωB97X-D3(BJ)'s orbitals in that basis, with their binding energies from PySCF's G₀W₀ (density-fitted, by analytic continuation), and with no level moved. Each estimates a band of the photoelectron spectrum, without spin–orbit coupling, though beyond about 20 eV a real band often breaks up into satellites. Levels that DFT puts deeper than 40 eV only keep DFT's energies, and are marked so. A level's make-up is Löwdin's, in the free atoms' orbitals.", "dipole_and_polarisability": "ωB97M-V without its VV10 term, in PySCF, with all electrons in x2c-TZVPPall and diffuse functions. The polarisability is the electronic part alone, from the dipole in small static fields."}, "checks_against_measurements": ["On 1 measured peak cross section of a transition metal's compound, BEB on Hartree–Fock's levels is off by 0.30 Å² (2.0%), but that is too few to judge. BEB on G₀W₀'s levels is off by 9.7%.", "The rates, and the cross sections away from the peak, aren't checked.", "On 23 measured first photoelectron bands of transition metals' compounds (mostly closed shells), G₀W₀ is off by a mean of 0.25 eV (2.6%) and at most 0.7 eV, which passes the limit of 5% that was set beforehand. Their deeper levels aren't checked.", "On 16 measured polarisabilities (of hydrides, halides, three metallocenes and OsO4), ωB97M-V is off by a mean of 0.31 Å³ (3.6%), which passes the limit of 6% that was set beforehand, as do its trends. It had no case like this one, so this counts as unchecked."], "doubts": ["Some of these results are doubtful; see the notes after them."], "vertical_ionisation_energy_eV": {"ωB97M-V": 7.57, "PBE0-D3(BJ)": 7.67, "r²SCAN-D4": 7.99, "B2GP-PLYP-D3(BJ)": 9.03}, "Hartree–Fock_orbitals_[binding_eV,kinetic_eV,electrons]": [[9.1, 50.3, 2], [10.6, 149.1, 4, "moved to the ionisation energy"], [12.9, 68.6, 2], [12.9, 146.3, 2], [14.0, 141.9, 2], [14.8, 69.8, 2], [16.3, 43.3, 4], [17.1, 57.3, 4], [17.5, 55.8, 6], [17.5, 63.3, 2], [18.3, 56.5, 4], [19.3, 50.2, 2], [21.8, 60.8, 2], [21.8, 70.7, 2], [22.4, 45.0, 2], [22.9, 62.1, 2], [27.8, 35.2, 2], [41.0, 77.6, 4], [41.8, 77.8, 2], [80.2, 114.7, 6], [123.3, 60.5, 2], [308.0, 436.1, 10], [562.3, 794.4, 6]], "BEB_cross_section_Å²": {"8 eV": 0.063, "10 eV": 0.485, "12 eV": 1.03, "15 eV": 1.91, "20 eV": 4.13, "30 eV": 8.94, "50 eV": 13.9, "70 eV": 15.7, "100 eV": 16.3, "200 eV": 14.3, "500 eV": 9.19, "1000 eV": 5.8}, "its_peak": {"eV": 98, "Å²": 16.3}, "BEB_rate_coefficient_for_Maxwellian_electrons_m³_per_s": {"kT = 2 eV": {"value": 5.6e-16, "with_the_methods'_highest_and_lowest_ionisation_energies": [3.3e-16, 5.6e-16]}, "kT = 3 eV": {"value": 3.2e-15, "with_the_methods'_highest_and_lowest_ionisation_energies": [2.3e-15, 3.2e-15]}, "kT = 5 eV": {"value": 1.8e-14, "with_the_methods'_highest_and_lowest_ionisation_energies": [1.5e-14, 1.8e-14]}, "kT = 10 eV": {"value": 9.3e-14, "with_the_methods'_highest_and_lowest_ionisation_energies": [8.5e-14, 9.3e-14]}}, "on_G₀W₀'s_levels": {"G₀W₀_levels_[binding_eV,kinetic_eV,electrons,make-up]": [[7.8, 151.7, 2, "65% Co 3d"], [8.0, 140.6, 2, "60% Co 3d"], [9.0, 155.5, 2, "70% Co 3d, 20% C 2p"], [9.3, 103.7, 2, "42% Co 3d, 40% C 2p"], [9.3, 171.6, 2, "79% Co 3d"], [12.9, 36.3, 2, "48% C 2p, 41% H 1s"], [13.9, 39.6, 2, "60% C 2p, 26% H 1s"], [14.7, 61.4, 4, "34% C 2p, 20% C 2s"], [14.9, 57.8, 2, "41% C 2p"], [15.6, 52.4, 4, "58% O 2p, 33% C 2p"], [15.6, 57.6, 4, "61% O 2p, 29% C 2p"], [16.1, 53.9, 2, "61% O 2p, 33% C 2p"], [16.2, 44.9, 2, "47% C 2p, 33% O 2p"], [16.2, 46.1, 2, "46% O 2p, 41% C 2p"], [16.6, 52.0, 2, "40% O 2p, 28% C 2p"], [18.7, 71.2, 4, "52% O 2p, 20% C 2s"], [19.3, 58.6, 2, "32% O 2p, 29% C 2s"], [20.4, 35.9, 2, "38% C 2s, 34% H 1s"], [24.7, 36.3, 2, "60% C 2s, 27% H 1s"], [34.7, 78.7, 6, "57% O 2s"], [68.7, 114.4, 6, "99% Co 3p", "DFT's"], [106.8, 60.2, 2, "95% Co 3s", "DFT's"], [281.9, 435.5, 10, "99% C 1s", "DFT's"], [525.2, 793.7, 6, "100% O 1s", "DFT's"]], "BEB_cross_section_Å²": {"8 eV": 0.016, "10 eV": 0.425, "12 eV": 1.04, "15 eV": 2.08, "20 eV": 5.38, "30 eV": 11.1, "50 eV": 16.6, "70 eV": 18.5, "100 eV": 18.9, "200 eV": 16.4, "500 eV": 10.5, "1000 eV": 6.58}, "its_peak": {"eV": 94, "Å²": 18.9}, "BEB_rate_coefficient_for_Maxwellian_electrons_m³_per_s": {"kT = 2 eV": 5.5e-16, "kT = 3 eV": 3.6e-15, "kT = 5 eV": 2.1e-14, "kT = 10 eV": 1.1e-13}, "agreement": "Its first level, at 7.76 eV, is 3% above ωB97M-V's vertical ionisation energy. Its peak is 16% above that on Hartree–Fock's levels, and its rate at kT = 3 eV is 11% above theirs."}, "in_ωB97M-V": {"dipole_moment_D": 2.28, "mean_polarisability_Å³": 14.8}, "atoms_in_ωB97X-D3(BJ)_Å": "Co 0.000 0.000 0.000; C -0.314 -1.284 1.778; C -1.418 -0.396 1.284; H -0.532 -2.358 1.713; H 0.650 -1.189 1.125; H 0.060 -1.030 2.779; H -1.712 0.406 1.971; H -2.303 -0.920 0.908; C 0.003 1.704 0.535; O -0.074 2.805 0.832; C 1.554 0.026 -0.903; O 2.537 0.045 -1.479; C -1.033 -0.613 -1.321; O -1.743 -0.927 -2.159", "notes_on_the_results": {"doubts": ["The double hybrid lies 1.03 eV outside the other functionals' range for the vertical ionisation energy. Either side may be wrong, as where one determinant describes a species badly.", "In the reference determinant of B2GP-PLYP-D3(BJ), CoEt(CO)3⁺ at the neutral's structure is a mixture of spins (⟨S²⟩ is 1.06, against 0.75 for a pure doublet), which makes B2GP-PLYP-D3(BJ) less sure."]}, "run_times": ["ωB97X-D3(BJ) relaxations of a neutral species, with its vibrations, and its single points in four functionals and with spin–orbit coupling, and its ions at that structure, its Hartree–Fock orbitals and its dipole in small fields, in PySCF (14 atoms): 989 s on 8 vCPUs (AMD EPYC).", "ωB97X-D3(BJ) single points of a neutral and its cation, with the neutral's Hartree–Fock orbitals and G0W0 levels, in PySCF (14 atoms): 156 s on 8 vCPUs (AMD EPYC)."]}